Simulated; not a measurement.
{"material": "Rh(001) on GaN(11−20) (wurtzite structure)", "family": "metal films on ceramics with which they would react", "design": {"metal": "Rh(001)", "substrate": "GaN(11-20)"}, "interface": "Rh(001) on GaN(11−20) (wurtzite structure)", "metal_structure": "fcc", "model": "A clean film on a clean face, at 0 K. It is strained to a common cell with at least six of its atoms to a layer, and never to a smaller one or a multiple of that, even where the two lattices match, so it usually meets the face at many different sites. The work of adhesion is the work to part them, or twice the metal's surface energy if that is less. The contact angle follows from it by the Young–Dupré equation.", "method": "r²SCAN+rVV10 with PAW at 450 eV, in the DFT code. The learned potential PET-MAD searched for the face's reconstruction and the film's placing, and DFT relaxed the lowest that it found, with the ceramic's lower half held and the film's outer layers rigid. There is no dipole correction. Each material's crystal and surface energy, and an insulator's band edges, were calculated once beforehand, and aren't among this design's timed runs.", "check_against_measurements": {"summary": "This method failed its check. On 45 pairs that would react, changes in the work of adhesion were 1.3 J/m² from those of liquid drops, mostly read at second hand, where 0.45 was allowed and predicting none gives 0.94. Under half of the large changes had the right sign. The drops' works were divided by 0.78, for temperature. A real drop lies on the products of its reaction, while this film lies on the unreacted crystal. The angle was not scored, and the height and any barrier are unchecked.", "properties": {}}, "caution": "Some of these results are doubtful; see the notes after them.", "work_of_adhesion_J_per_m2": 2.6, "work_to_part_J_per_m2": 2.6, "work_to_part_before_sides_relax_J_per_m2": 3.51, "work_to_part_by_PET_MAD_J_per_m2": 2.04, "given_back_as_sides_relax_J_per_m2": {"film": 0.31, "ceramic": 0.6}, "contact_angle_degrees": 99, "metal_surface_energy_J_per_m2": 3.08, "ceramic_surface_energy_mean_of_both_faces_J_per_m2": 2.18, "first_layer_above_highest_ceramic_atom_angstrom": 1.96, "first_layer_to_nearest_ceramic_atom": {"Rh–Ga": {"least_angstrom": 2.46, "mean_angstrom": 2.59, "film_atoms": 12, "film_atoms_near_the_least": 12, "near_means_within_angstrom": 0.35}, "Rh–N": {"least_angstrom": 2.03, "mean_angstrom": 2.65, "film_atoms": 12, "film_atoms_near_the_least": 6, "near_means_within_angstrom": 0.35}}, "in_the_top_angstrom_of_a_cell_of_the_bare_face": "2 N and 2 Ga", "area_angstrom2": 85.4, "film_principal_strains": [0.0612, -0.0656], "angle_as_laid_between_film_shortest_in_plane_bond_and_face_shortest_repeat_degrees": 40.4, "k_mesh": [4, 2, 1], "electron_barrier_with_HSE06_edges_eV": 1.61, "ceramic_HSE06_gap_on_its_mesh_eV": 3.25, "barrier_range_over_the_middle_atoms_eV": 0.14, "barrier_definition": "The bulk's HSE06 conduction edge, lined up on the electrostatic potential at the slab's middle atoms, less the slab's r²SCAN+rVV10 Fermi level. The range is the span of those atoms' line-ups. That span is between single sites of a thin, relaxed slab, and isn't the mean's error. In 173 test designs the innermost atoms alone moved the mean by at most about 0.25 eV.", "bulk_HSE06_and_r2SCAN_edges_seconds_on_16_CPUs": 12, "structure_relaxed_by_PET_MAD": {"cell_angstrom": [[-5.501, 5.173, 0.0], [-5.501, -10.345, 0.0], [0.0, 0.0, 26.824]], "elements": ["Ga", "Ga", "Ga", "Ga", "Ga", "Ga", "N", "N", "N", "N", "N", "N", "Ga", "Ga", "Ga", "N", "N", "N", "Ga", "Ga", "Ga", "N", "N", "N", "Ga", "Ga", "Ga", "Ga", "Ga", "Ga", "N", "N", "N", "N", "N", "N", "Ga", "Ga", "Ga", "Ga", "Ga", "Ga", "N", "N", "N", "N", "N", "N", "Ga", "Ga", "Ga", "Ga", "Ga", "Ga", "N", "N", "N", "N", "N", "N", "Ga", "Ga", "Ga", "N", "N", "N", "Ga", "Ga", "Ga", "N", "N", "N", "Rh", "Rh", "Rh", "Rh", "Rh", "Rh", "Rh", "Rh", "Rh", "Rh", "Rh", "Rh", "Rh", "Rh", "Rh", "Rh", "Rh", "Rh", "Rh", "Rh", "Rh", "Rh", "Rh", "Rh", "Rh", "Rh", "Rh", "Rh", "Rh", "Rh", "Rh", "Rh", "Rh", "Rh", "Rh", "Rh", "Rh", "Rh", "Rh", "Rh", "Rh", "Rh", "Rh", "Rh", "Rh", "Rh", "Rh", "Rh"], "positions_angstrom": [[-3.49, -5.296, 5.707], [-8.991, -5.296, 5.707], [-3.49, -0.123, 5.707], [-7.513, -2.71, 5.707], [-7.513, -7.882, 5.707], [-2.012, -2.71, 5.707], [-9.181, -1.934, 5.5], [-3.68, 3.239, 5.5], [-3.68, -1.934, 5.5], [-7.324, -4.52, 5.5], [-1.822, 0.653, 5.5], [-7.324, 0.653, 5.5], [-4.595, -7.758, 7.051], [-4.595, 2.587, 7.051], [-4.595, -2.586, 7.051], [-10.091, -4.531, 7.08], [-4.59, 0.642, 7.08], [-4.59, -4.531, 7.08], [-6.408, 0.001, 7.051], [-6.408, -5.172, 7.051], [-0.906, 0.001, 7.051], [-6.413, -1.944, 7.08], [-6.413, -7.117, 7.08], [-6.413, 3.228, 7.08], [-3.668, -5.181, 8.689], [-9.169, -5.181, 8.689], [-3.668, -0.008, 8.689], [-7.335, -2.595, 8.689], [-7.335, -7.767, 8.689], [-1.834, -2.595, 8.689], [-9.169, -1.957, 8.689], [-3.668, 3.215, 8.689], [-3.668, -1.957, 8.689], [-7.335, -4.544, 8.689], [-1.834, 0.629, 8.689], [-7.335, 0.629, 8.689], [-6.418, -0.013, 10.272], [-6.419, -5.18, 10.274], [-0.917, -0.005, 10.265], [-4.579, -7.768, 10.276], [-4.588, 2.585, 10.276], [-4.583, -2.598, 10.27], [-6.413, -1.96, 10.292], [-6.42, -7.128, 10.273], [-6.417, 3.217, 10.277], [-10.084, -4.549, 10.29], [-4.596, 0.638, 10.271], [-4.579, -4.546, 10.279], [-3.642, -5.176, 11.874], [-9.184, -5.195, 11.912], [-3.695, 0.009, 11.867], [-7.306, -2.587, 11.92], [-7.354, -7.741, 11.881], [-1.822, -2.606, 11.875], [-9.116, -1.938, 11.85], [-3.69, 3.208, 11.9], [-3.627, -1.927, 11.827], [-7.373, -4.516, 11.852], [-1.892, 0.667, 11.818], [-7.316, 0.627, 11.885], [-4.55, -7.748, 13.389], [-4.575, 2.588, 13.521], [-4.465, -2.499, 13.437], [-10.207, -4.5, 13.382], [-4.602, 0.596, 13.495], [-4.56, -4.434, 13.373], [-6.439, -0.031, 13.482], [-6.408, -5.061, 13.409], [-1.033, 0.002, 13.372], [-6.35, -1.968, 13.497], [-6.311, -6.993, 13.28], [-6.429, 3.246, 13.427], [-13.007, -4.001, 15.447], [-11.835, -1.755, 15.327], [-9.95, 0.225, 15.343], [-12.68, -6.832, 15.382], [-10.464, -4.853, 15.401], [-9.287, -2.554, 15.731], [-7.492, -0.501, 15.702], [-11.111, -8.871, 15.733], [-9.021, -6.962, 15.636], [-12.969, 0.6, 15.68], [-11.29, 2.681, 15.563], [-14.983, -5.679, 15.22], [-14.735, -3.526, 17.554], [-12.835, -1.247, 17.622], [-11.061, 0.928, 17.53], [-9.224, 2.989, 17.313], [-12.97, -5.32, 17.582], [-11.225, -3.188, 17.42], [-9.288, -0.823, 17.628], [-7.425, 1.307, 17.524], [-10.992, -6.85, 17.444], [-9.234, -4.739, 17.632], [-7.452, -2.58, 17.58], [-5.574, -0.483, 17.502], [-12.917, -3.249, 19.43], [-11.083, -1.094, 19.43], [-9.249, 1.062, 19.43], [-12.917, -7.128, 19.43], [-11.083, -4.973, 19.43], [-9.249, -2.818, 19.43], [-7.416, -0.663, 19.43], [-11.083, -8.853, 19.43], [-9.249, -6.697, 19.43], [-12.917, 0.631, 19.43], [-11.083, 2.786, 19.43], [-14.751, -5.404, 19.43], [-14.751, -3.464, 21.324], [-12.917, -1.309, 21.324], [-11.083, 0.846, 21.324], [-9.249, 3.001, 21.324], [-12.917, -5.189, 21.324], [-11.083, -3.033, 21.324], [-9.249, -0.878, 21.324], [-7.416, 1.277, 21.324], [-11.083, -6.913, 21.324], [-9.249, -4.758, 21.324], [-7.416, -2.602, 21.324], [-5.582, -0.447, 21.324]]}, "structure_relaxed_by_DFT": {"cell_angstrom": [[-5.501, 5.173, 0.0], [-5.501, -10.345, 0.0], [0.0, 0.0, 26.824]], "elements": ["Ga", "Ga", "Ga", "Ga", "Ga", "Ga", "N", "N", "N", "N", "N", "N", "Ga", "Ga", "Ga", "N", "N", "N", "Ga", "Ga", "Ga", "N", "N", "N", "Ga", "Ga", "Ga", "Ga", "Ga", "Ga", "N", "N", "N", "N", "N", "N", "Ga", "Ga", "Ga", "Ga", "Ga", "Ga", "N", "N", "N", "N", "N", "N", "Ga", "Ga", "Ga", "Ga", "Ga", "Ga", "N", "N", "N", "N", "N", "N", "Ga", "Ga", "Ga", "N", "N", "N", "Ga", "Ga", "Ga", "N", "N", "N", "Rh", "Rh", "Rh", "Rh", "Rh", "Rh", "Rh", "Rh", "Rh", "Rh", "Rh", "Rh", "Rh", "Rh", "Rh", "Rh", "Rh", "Rh", "Rh", "Rh", "Rh", "Rh", "Rh", "Rh", "Rh", "Rh", "Rh", "Rh", "Rh", "Rh", "Rh", "Rh", "Rh", "Rh", "Rh", "Rh", "Rh", "Rh", "Rh", "Rh", "Rh", "Rh", "Rh", "Rh", "Rh", "Rh", "Rh", "Rh"], "positions_angstrom": [[-3.49, -5.296, 5.707], [-8.991, -5.296, 5.707], [-3.49, -0.123, 5.707], [-7.513, -2.71, 5.707], [-7.513, -7.882, 5.707], [-2.012, -2.71, 5.707], [-9.181, -1.934, 5.5], [-3.68, 3.239, 5.5], [-3.68, -1.934, 5.5], [-7.324, -4.52, 5.5], [-1.822, 0.653, 5.5], [-7.324, 0.653, 5.5], [-4.595, -7.758, 7.051], [-4.595, 2.587, 7.051], [-4.595, -2.586, 7.051], [-10.091, -4.531, 7.08], [-4.59, 0.642, 7.08], [-4.59, -4.531, 7.08], [-6.408, 0.001, 7.051], [-6.408, -5.172, 7.051], [-0.906, 0.001, 7.051], [-6.413, -1.944, 7.08], [-6.413, -7.117, 7.08], [-6.413, 3.228, 7.08], [-3.668, -5.181, 8.689], [-9.169, -5.181, 8.689], [-3.668, -0.008, 8.689], [-7.335, -2.595, 8.689], [-7.335, -7.767, 8.689], [-1.834, -2.595, 8.689], [-9.169, -1.957, 8.689], [-3.668, 3.215, 8.689], [-3.668, -1.957, 8.689], [-7.335, -4.544, 8.689], [-1.834, 0.629, 8.689], [-7.335, 0.629, 8.689], [-6.42, -0.014, 10.269], [-6.414, -5.178, 10.268], [-0.919, -0.003, 10.261], [-4.574, -7.766, 10.274], [-4.588, 2.585, 10.271], [-4.58, -2.596, 10.269], [-6.406, -1.957, 10.281], [-6.411, -7.124, 10.26], [-6.411, 3.223, 10.268], [-10.09, -4.543, 10.274], [-4.602, 0.641, 10.265], [-4.58, -4.541, 10.274], [-3.639, -5.177, 11.864], [-9.177, -5.198, 11.878], [-3.702, 0.012, 11.858], [-7.297, -2.586, 11.908], [-7.352, -7.743, 11.856], [-1.815, -2.606, 11.86], [-9.102, -1.931, 11.836], [-3.679, 3.21, 11.879], [-3.616, -1.919, 11.815], [-7.373, -4.512, 11.832], [-1.902, 0.671, 11.806], [-7.318, 0.633, 11.873], [-4.533, -7.752, 13.375], [-4.548, 2.605, 13.513], [-4.426, -2.492, 13.444], [-10.221, -4.49, 13.305], [-4.601, 0.604, 13.497], [-4.563, -4.417, 13.347], [-6.449, -0.028, 13.475], [-6.409, -5.052, 13.39], [-1.024, 0.005, 13.35], [-6.309, -1.952, 13.448], [-6.288, -6.981, 13.227], [-6.404, 3.25, 13.396], [-13.005, -4.028, 15.449], [-11.862, -1.771, 15.253], [-9.98, 0.187, 15.307], [-12.705, -6.811, 15.315], [-10.426, -4.862, 15.32], [-9.322, -2.567, 15.727], [-7.536, -0.532, 15.688], [-11.169, -8.887, 15.662], [-9.039, -7.011, 15.647], [-13.003, 0.588, 15.651], [-11.328, 2.666, 15.515], [-14.984, -5.677, 15.195], [-14.782, -3.575, 17.504], [-12.857, -1.252, 17.581], [-11.102, 0.881, 17.5], [-9.246, 2.975, 17.347], [-12.998, -5.342, 17.576], [-11.261, -3.223, 17.4], [-9.294, -0.843, 17.597], [-7.459, 1.282, 17.504], [-11.032, -6.866, 17.399], [-9.261, -4.772, 17.592], [-7.46, -2.598, 17.544], [-5.606, -0.488, 17.449], [-12.943, -3.272, 19.401], [-11.109, -1.116, 19.401], [-9.275, 1.039, 19.401], [-12.943, -7.151, 19.401], [-11.109, -4.996, 19.401], [-9.275, -2.841, 19.401], [-7.441, -0.685, 19.401], [-11.109, -8.876, 19.401], [-9.275, -6.72, 19.401], [-12.943, 0.608, 19.401], [-11.109, 2.763, 19.401], [-14.776, -5.427, 19.401], [-14.776, -3.487, 21.295], [-12.943, -1.332, 21.295], [-11.109, 0.823, 21.295], [-9.275, 2.979, 21.295], [-12.943, -5.212, 21.295], [-11.109, -3.056, 21.295], [-9.275, -0.901, 21.295], [-7.441, 1.254, 21.295], [-11.109, -6.936, 21.295], [-9.275, -4.78, 21.295], [-7.441, -2.625, 21.295], [-5.607, -0.47, 21.295]]}, "notes_on_the_results": {"warnings": ["The first layer's atoms have moved sideways against one another by 0.5 Å in rms, so that layer has turned or rearranged under the rest of the film, and the results are for that structure. In PET-MAD this placing takes 2.04 J/m² to part, against a median of 2.00 for all 16.", "By PET-MAD's energies of known phases, these two would react, by 0.07 eV an atom. This is their contact before any new phase has grown."]}, "run_times": ["search of a film's placings with PET-MAD (120 atoms): 115 s on 16 vCPUs (AMD EPYC).", "r²SCAN+rVV10 relaxation of a slab, 5 runs (48 to 120 atoms): 40 to 526 s each on 16 vCPUs (AMD EPYC, Intel Xeon).", "r²SCAN+rVV10 levels of a slab (120 atoms): 132 s on 16 vCPUs (Intel Xeon)."]}